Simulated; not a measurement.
{"formula": "Ag2HgS2", "space_group": "P2_1/c", "property": "orbital make-up of the electronic states", "method": {"name": "r²SCAN, with Löwdin's projections of the states", "program": "our DFT code", "known_error": "In our tests on 61 crystals, our DFT code and VASP agreed within 0.05 eV on a centre and 1 point on a share nine times in ten, but another choice of orbitals often changes a share by 10 to 60% of itself, and typically moves a centre by 0.1 eV, or by 0.3 for an early metal's d and 0.7 for a metal's p."}, "notes": ["Our DFT code projects the states on free atoms' orbitals, made orthogonal by Löwdin's method, and our own script averages over energy, so counts and shares are approximate.", "A shell's centre is the mean energy of the middle 80% of its filled states, over all its element's atoms, and its marks are the means around their 10% and 90% points. Its count includes its share of the bonds, so a formally empty shell has one too.", "Energies are from the valence-band top, and states are counted down to −12 eV, or −17 for Hg 5d and S 3p. A shell may have gaps between its marks, so its centre is a mean and needn't be a level. Weight in a distant band can pull a mark far out, and the centre too.", "The shares of the highest filled and the lowest empty state are means over any states that are degenerate with them. Those within 0.3 eV can differ, since a flatter band nearby can outweigh that state.", "These states are calculated without spin–orbit coupling, which would split Hg 5d.", "The remaining notes are on the crystal's structure and ground state.", "A real form can lie above another if it is made at high pressure or temperature. DFT can also misrank two forms, as r²SCAN puts rutile above anatase, and hcp Co above bcc.", "r²SCAN puts Cu's and Ag's filled d levels too high, so such a compound's gap is typically 0.6 to 1.1 eV too narrow, and can close."], "caution": "Some of these results are doubtful; see the notes after them.", "structure": {"cell": {"a": 4.128, "b": 7.926, "c": 6.727, "beta": 109.4}, "sites": [["Ag", "4e", 0.381, 0.1489, 0.5959], ["Hg", "2a", 0, 0, 0], ["S", "4e", 0.1904, 0.6265, 0.2354]], "relaxed_in": "r²SCAN", "starting_structure": "a measured one from the Crystallography Open Database"}, "values": {"filled_shells": {"Ag 4d": {"electrons_per_atom": 9.8, "centre_eV": -3.17, "lower_mark_eV": -4.3, "upper_mark_eV": -1.6}, "Hg 5d": {"electrons_per_atom": 9.9, "centre_eV": -6.78, "lower_mark_eV": -7.3, "upper_mark_eV": -5.6}, "S 3p": {"electrons_per_atom": 4.9, "centre_eV": -2.64, "lower_mark_eV": -5.7, "upper_mark_eV": -0.4}}, "shares_within_0.3_eV_of_the_valence_band_top_percent": {"S 3p": 66, "Ag 4d": 26, "Hg 5d": 2, "the rest": 6}, "shares_within_0.3_eV_of_the_conduction_band_bottom_percent": {"S 3p": 23, "Hg 5d": 6, "Ag 4d": 5, "the rest": 65}, "shares_of_the_highest_filled_state_percent": {"S 3p": 70, "Ag 4d": 25, "Hg 5d": 3, "the rest": 2}, "shares_of_the_lowest_empty_state_percent": {"S 3p": 16, "Hg 5d": 8, "Ag 4d": 5, "the rest": 71}}, "ground_state": {"method": "r²SCAN", "program": "our DFT code", "energy_above_hull_meV_per_atom": 12, "magnetic_order": "none"}, "notes_on_the_results": {"notes": ["The rest of the states lies in shells that aren't named, such as most elements' outer s, or in no orbital, as between the atoms. At the conduction-band bottom it is so large that the named shells are a poor description. Most metals' empty p shells aren't projected on, so their neighbours' counts and shares take in part of that weight.", "The remaining notes are on the crystal's structure and ground state.", "The crystal lies 12 meV per atom above another structure of this formula, one from Alexandria in space group C2/m."]}, "run_times": {"this_property": ["Our DFT code, r²SCAN single point with density of states (10 atoms, 160 k-points, 882-point k-mesh for the density of states): 28 s on 16 vCPUs (AMD EPYC)."]}}